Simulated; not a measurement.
{"formula": "CaSc2Te4", "space_group": "Imma", "property": "band gap under pressure", "method": {"name": "r²SCAN+rVV10, from cells of slightly less and more volume with the shape and atoms relaxed, at 0 K", "program": "dft", "known_error": "In our tests of r²SCAN on nine mostly stiff crystals without moments, the gap's dE/d ln V was on average 1.0 eV from the measured one and its dE/dP 7 meV per GPa, though a soft crystal's error per GPa can be many times that."}, "notes": ["The remaining notes are on the crystal's structure and ground state.", "The ground state's two gaps alone don't show whether spin–orbit coupling has inverted the bands.", "With spin–orbit coupling a gap in r²SCAN+rVV10 is usually too narrow, unless the bands are inverted, so it needn't be nearer the real one than the gap without."], "caution": "Some of these results are doubtful; see the notes after them.", "values": {"gap_slope_with_pressure_meV_per_GPa": -60.9, "gap_slope_with_log_volume_eV": 2.51, "least_direct_gap_slope_with_log_volume_eV": 2.51, "hydrostatic_bulk_modulus_GPa": 41.3}, "structure": {"cell": {"a": 8.496, "b": 8.587, "c": 11.879}, "sites": [["Ca", "4a", 0, 0, 0], ["Sc", "4b", 0, 0, 0.5], ["Sc", "4c", 0.25, 0.25, 0.25], ["Te", "8h", 0, 0.0107, 0.2575], ["Te", "8i", 0.2361, 0.25, 0.5008]], "relaxed_in": "r²SCAN+rVV10", "starting_structure": "a calculated one from the Alexandria database"}, "ground_state": {"method": "r²SCAN+rVV10", "program": "dft", "energy_above_hull_meV_per_atom": 27, "band_gap_eV": 0.46, "band_gap_with_spin_orbit_eV": 0.19, "magnetic_order": "none"}, "notes_on_the_results": {"notes": ["With 2% less and more volume (steps of 0.02 in ln V), and the shape and atoms relaxed, the pressure changes by +0.86 and −0.79 GPa, which is a bulk modulus of 41.3 GPa. Each 1% of volume changes a by 0.30%, b by 0.40% and c by 0.30%.", "The r²SCAN+rVV10 gap changes by −53 meV when squeezed and by +48 meV when stretched, so dE/d ln V is 2.51 eV and dE/dP is −60.9 meV per GPa.", "The gap stays direct, so the least direct gap has nearly the same slope.", "Spin–orbit coupling more than halves the gap in r²SCAN+rVV10, so these values, which leave it out, may be far off.", "The remaining notes are on the crystal's structure and ground state.", "In r²SCAN+rVV10, a gap as narrow as this crystal's is often half the real one, or less."]}, "run_times": {"this_property": ["r²SCAN+rVV10 relaxation in a fixed cell, 6 runs (14 atoms, 108 k-points): from 7 s (1 step) to 35 s (3 steps) on 16 vCPUs, summing to 2.5 min.", "r²SCAN+rVV10 single point with band energies, 3 runs (14 atoms, 4×4×4 k-mesh, bands at 24 k-points): 16 to 36 s each on 16 vCPUs (Intel Xeon), summing to 71 s.", "Together these used 59 vCPU-minutes."]}}